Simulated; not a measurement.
{"formula": "PbTiO3", "space_group": "P4mm", "property": "point defect", "of": {"defect": "Al on Ti's site"}, "method": {"name": "r²SCAN supercell at one k-point, searched from several starting structures in PBEsol, relaxed in VASP, given its energies by single points in our DFT code, corrected for its size, and set against HSE06's band edges, with VASP's changes of energy in a larger supercell of 125 atoms", "program": "VASP 6.6.1 for the supercells' structures, with our DFT code for their energies, our DFT code for the band edges and the permittivity, and pydefect 0.10.1 for the correction", "known_error": "Twenty-four acceptors' levels were 0.26 eV from measured ones on average, and mostly too deep; formation energies were 0.5 eV off for Schottky and Frenkel pairs, nearly all in halides, and a like calculation of neutral oxygen vacancies was 0.8 eV off; those tests had no larger supercell, with which 21 acceptors' error fell from 0.22 to 0.16 eV. All those tests but the oxygen vacancies' had VASP's energies for the supercells, and not our DFT code's. The cells weren't relaxed again in our DFT code, which would usually change the energies only slightly."}, "notes": ["Charges from +1 to −1 were calculated, in a supercell of 60 atoms whose images lie 9.7 Å apart. There, at one mean-value k-point, away from Γ, VASP relaxed ten defect structures with PBEsol, and then, with r²SCAN, the best at each charge that the defect held. A relaxation stops, often at its first step in the second functional, once it is predicted to gain under 4 meV more in the first or 8 meV in the second, and that gain is counted. One that runs out of steps may have up to 50 meV left. The size correction (after Kumagai and Oba) uses a static permittivity of 17 to 52 by axis.", "The remaining notes are on the crystal's structure and ground state.", "The gap in r²SCAN is typically 20 to 30% too narrow, by our tests."], "caution": "Some of these results are doubtful; see the notes after them.", "values": {"host_band_gap_eV": 3.06, "stable_charges": [-1], "further_charges_may_be_stable": true, "transition_levels": [], "formation_energy_with_fermi_level_at_valence_band_top_eV": {"-1": 1.71}, "formation_energy_with_fermi_level_in_mid_gap_eV": 0.17, "growth_for_these_energies": {"favours_the_defect": "most", "chemical_potentials_from_elements_at_0_K_eV": {"Al": -6.62, "Ti": -8.03}, "in_equilibrium_with": ["O₂ gas at 1000 K and 1 bar", "solid PbO from the Materials Project", "solid Al₂O₃ from the Materials Project"]}}, "structure": {"cell": {"a": 3.842, "c": 4.486}, "sites": [["Pb", "1a", 0, 0, 0], ["Ti", "1b", 0.5, 0.5, 0.4515], ["O", "1b", 0.5, 0.5, 0.8397], ["O", "2c", 0.5, 0, 0.3486]], "relaxed_in": "r²SCAN", "starting_structure": "a measured one from the Crystallography Open Database"}, "ground_state": {"method": "r²SCAN", "program": "our DFT code", "energy_above_hull_meV_per_atom": 0, "magnetic_order": "none"}, "notes_on_the_results": {"notes": ["Aligned by the mean electrostatic potential, HSE06's valence-band top lies 0.37 eV below r²SCAN's, and its conduction-band bottom 0.55 eV above r²SCAN's, whose gap is 2.14 eV with the supercell's settings. These values leave out spin–orbit coupling, which narrows the ground state's gap by 0.02 eV. Unless it is said below, a deep level stays put while those edges move, so its depth changes by that edge's shift.", "The formation energies and levels are from single points in our DFT code with r²SCAN, at the same k-point, on the structures that VASP relaxed: the perfect cell's and the defect's at charges of +1, 0 and −1, and also as the trapped hole distorts it. The elements' energies are our DFT code's too, as the chemical potentials are. The structures, the spins, the orbitals that decide which states count and the changes in the larger supercell are VASP's. So are r²SCAN's own gap and band edges above.", "With r²SCAN, VASP also relaxed the states that are stable or nearly so in a larger supercell, of 125 atoms whose images lie 12.4 Å apart, and corrected them likewise. That changed their energies by −0.11 eV at +1, −0.27 eV at 0, −0.05 eV at 0 with the hole trapped and −0.01 eV at −1. The results include those changes, while the structures and any other state's energy are the first cell's. Counting from the valence-band top, the first cell alone gave (+1/−1) at 0.11 eV. Not all of that is settled.", "At a charge of −1, it has 5 O at 1.80 to 1.94 Å, where Ti had 5 O at 1.74 to 1.98 Å. At a charge of +1, it has 5 O at 1.83 to 1.96 Å, where Ti had 5 O at 1.74 to 1.98 Å.", "These further numbers aren't settled. The distortion that traps the hole costs 0.66 eV, so that its light would peak at 2.30 eV.", "At a charge of +1, but for the move of the valence-band top to HSE06's, holes are bound hardly more deeply than in the perfect crystal, if at all, and may lie on the host. So that charge isn't counted. Whether a charge more positive than −1 is stable isn't known, since that turns on an energy that this method can't give.", "These numbers aren't settled, and are only for information. With the Fermi level at the valence-band top, the formation energy came out at 1.38 eV at a charge of +1 and 1.60 eV at 0. Counted from the valence-band top, the runs put the level (+1/−1) at 0.16 eV.", "O₂ is taken as no richer than at 1000 K and 1 bar, and all else is at 0 K. With the Fermi level less than 1.36 eV below the conduction-band bottom its energy is below zero, so it would form until it had pushed the Fermi level back.", "This Al has no valence electron left to give once the defect's charge is −1, so at +1 the further holes are on the host's atoms, some of which may have formed a new bond. Only the nearest neighbours are listed, so longer bonds may be left out. In such a compound of Pb and Ti, HSE06's gap may be too wide as well as too narrow, and the levels' depths err with it. The edges' error also passes into the formation energies of charged states, and of those with a shallow or localised carrier.", "The remaining notes are on the crystal's structure and ground state.", "Its cell's c ends 8% longer than in the measured structure from which it began, which is beyond the usual error."]}, "run_times": {"this_property": ["Our DFT code, r²SCAN single point, 7 runs: from 3 s (5 atoms, 150 k-points) to 52 s (60 atoms, 1 k-point, spin-polarised) on 4 vCPUs, summing to 2.7 min.", "Our DFT code, HSE06 single point with band energies (5 atoms, 180 k-points, bands at 2 k-points): 19 s on 16 vCPUs (AMD EPYC).", "Our DFT code, r²SCAN single point with band energies, 2 runs (5 atoms, 256 k-points): 7 s (bands at 4 k-points) and 8 s (bands at 22 k-points) on 4 vCPUs (Intel Xeon).", "Our DFT code, r²SCAN DFPT Γ-point phonons, permittivity and Born charges with their ground state (5 atoms, 150 k-points, further k-points of its own for the field's response): 19 s on 4 vCPUs (Intel Xeon 6975P-C).", "pydefect, finite-size charge corrections, 20 runs: 2 to 4 s each on 4 vCPUs, summing to 48 s.", "Its runs, timed or not, include those on the perfect crystal, and any on an element, but not those behind its hull of competing phases."]}}